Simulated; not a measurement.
{"material": "amorphous Ti₈₁Hf₁₁Bi₈ oxide", "nominal_atomic_percent": {"Bi": 2.7, "Hf": 3.72, "O": 66.22, "Ti": 27.36}, "how_its_cells_were_made": "The learned potential PET-MAD-S 1.6 cooled 6 melts of about 99 atoms (starting temperature 3000 to 3300 K) at 67 to 73 K/ps, with its pressure corrected to DFT's, to 45% of their starting temperature, and then to 300 K in a few ps. VASP, in r²SCAN+rVV10 without spin, then relaxed each glass's atoms and volume at 0 K. Springs kept the hot anions from pairing. So fast a quench leaves more disorder than a real glass has, and the composition may really crystallise or unmix.", "cell": "Number 1 of 6. One cell's values scatter about the glass's.", "atoms_in_the_cell": {"Bi": 2, "Hf": 4, "O": 65, "Ti": 27}, "structure": {"method": "A learned potential's quench, last relaxed in r²SCAN+rVV10 by our DFT code.", "cubic_cell_side_angstrom": 10.535, "positions_angstrom": {"Bi": [[6.69, 4.92, 5.96], [8.28, 3.29, 3.3]], "Hf": [[9.41, 5.93, 0.79], [0.12, 2.31, 6.08], [5.88, 9.6, 10.28], [5.62, 1.56, 8.14]], "O": [[8.43, 4.95, 4.72], [6.93, 2.91, 9.11], [5.12, 9.49, 4.84], [5.1, 1.06, 10.19], [9.68, 10.42, 5.98], [1.91, 6.25, 4.95], [2.44, 9.01, 4.44], [0.81, 5.62, 0.25], [7.87, 1.49, 7.39], [1.85, 8.37, 0.01], [7.21, 8.96, 6.3], [3.91, 3.85, 4.49], [3.13, 6.08, 9.13], [9.81, 7.91, 1.17], [1.81, 10.4, 6.69], [1.58, 3.38, 9.42], [9.27, 7.01, 9.47], [3.43, 1.12, 4.51], [0.71, 5.76, 7.5], [0.44, 7.85, 5.93], [8.01, 9.99, 3.75], [9.57, 1.21, 2.44], [3.21, 5.32, 6.72], [6.45, 8.03, 2.72], [8.74, 4.55, 9.73], [5.72, 5.2, 9.76], [4.22, 0.16, 7.35], [2.24, 0.48, 9.37], [1.58, 8.34, 8.1], [5.51, 3.56, 1.27], [5.91, 6.67, 5.13], [10.46, 10.23, 0.23], [4.22, 7.07, 0.76], [6.4, 7.64, 10.43], [7.95, 9.83, 0.28], [2.02, 3.14, 6.63], [1.97, 3.68, 3.1], [0.35, 4.15, 5.1], [1.77, 7.44, 2.25], [5.49, 10.16, 1.67], [8.73, 6.29, 6.8], [9.44, 9.38, 8.29], [5.75, 7.03, 7.75], [4.29, 8.79, 9.31], [5.57, 2.16, 6.23], [0.89, 1.35, 4.35], [9.01, 2.04, 4.87], [6.65, 10.25, 8.54], [2.16, 10.49, 2.05], [0.13, 9.32, 3.29], [6.31, 3.69, 4.2], [9.56, 2.08, 10.21], [4.94, 5.67, 2.77], [3.89, 2.17, 2.31], [2.94, 4.83, 1.14], [7.32, 1.91, 1.05], [3.61, 8.2, 6.62], [9.41, 3.79, 7.3], [10.51, 1.62, 8.04], [10.01, 4.37, 1.96], [10.08, 6.69, 3.79], [7.44, 5.51, 1.33], [1.29, 2.17, 1.14], [4.21, 3.11, 8.41], [6.08, 1.24, 3.38]], "Ti": [[0.96, 1.7, 9.73], [2.98, 9.71, 8.34], [4.94, 6.84, 9.34], [2.31, 4.39, 5.2], [8.83, 0.91, 0.87], [1.08, 9.18, 1.44], [2.82, 4.09, 8.19], [2.16, 6.93, 6.83], [5.07, 2.27, 4.57], [5.44, 1.57, 1.43], [8.08, 10.16, 7.24], [5.93, 6.74, 1.66], [8.77, 2.67, 8.57], [10.0, 5.82, 5.32], [0.37, 9.31, 7.0], [9.63, 0.2, 4.04], [9.34, 8.79, 10.18], [2.13, 1.53, 2.96], [1.12, 7.79, 3.89], [1.2, 3.99, 1.39], [6.25, 9.77, 3.39], [3.36, 10.08, 5.47], [4.02, 4.18, 2.45], [5.58, 8.02, 6.19], [6.81, 4.12, 0.03], [9.57, 5.62, 8.2], [2.45, 6.67, 0.37]]}}, "density": {"method": "The volume that VASP's r²SCAN+rVV10 gave after the learned potential's quench.", "known_error": "It was 4% from the measured density (root mean square) in 45 oxide glasses and dense films.", "g_per_cm3": 4.92}, "thermal_conductivity": {"method": "Calculated by the harmonic theory of Allen and Feldman, in r²SCAN+rVV10 without spin, by our plane-wave PAW DFT code. That relaxed the cell's atoms again at its volume, to 0.003 eV/Å, and found its force constants by perturbation theory, at 500 eV and Γ. They were interpolated to 4×4×4 wavevectors, with the long-ranged forces of the Born charges. A mode's diffusivity sums its couplings to the others by the heat flux, and we gave that sum's delta function a Gaussian's standard deviation of 1.2 meV, which is four spacings of the lower half of the modes. The modes have Bose–Einstein statistics, and the structure is frozen at every temperature. Anharmonicity, the long free paths of sound waves, any electrons' heat and a film's interfaces are left out.", "known_error": "It usually reads low, and it failed its check on films. For about 55 bulk oxide glasses at room temperature, it gave a median 0.8 of the measured value, and 0.65 to 1.1 for eight in ten. About a quarter of those were measured as diffusivities, which we multiplied by our own heat capacities. For 19 oxide and nitride films the median was 0.8 too, but that range was 0.5 to 1.6, and it predicted the changes between one laboratory's films no better than assuming none. In–Zn and In–Ga–Zn oxides read 0.45 to 0.75, and no oxide of Hf or Zr could be checked. Other temperatures are nearly unchecked, and the cold values can be much lower still, as Si₃N₄'s was at 100 K.", "at_300_k_w_per_m_k": 0.994, "along_x_y_and_z_at_300_k_w_per_m_k": [0.972, 1.04, 0.965], "by_temperature_w_per_m_k": {"100 K": 0.426, "150 K": 0.635, "200 K": 0.793, "250 K": 0.909, "300 K": 0.994, "400 K": 1.1, "500 K": 1.16, "600 K": 1.2}}, "dielectric_response": {"method": "Perturbation theory in r²SCAN+rVV10 by our DFT code, on a shifted 2×2×2 mesh, with the ions' part from the harmonic modes at Γ. One soft mode can dominate that part in a cell.", "known_error": "These weren't themselves checked against measurements. In 356 oxide cells both constants were a median 2% above those of a method in VASP, whose static constant erred by about 25% against measured oxides. That one was 1.6 to 1.8 times too high for five of nine films with much La or Zr, and only 0.4 to 0.6 of the four highest measured constants, those of Nb₂O₅, SrTa₂O₆, LaLuO₃ and a bismuth borate.", "electronic_dielectric_constant": 5.31, "static_dielectric_constant": 28.4, "mean_born_charges_e": {"Bi": 4.3, "Hf": 5.63, "O": -2.64, "Ti": 5.21}}, "run_times": ["r²SCAN+rVV10 relaxation, perturbation theory with a field and Allen–Feldman sums in our DFT code (98 atoms): 555 s on 16 vCPUs (AMD EPYC)."]}